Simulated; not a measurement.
{"formula": "LuCoSn", "space_group": "Pnma", "property": "magnetic moments under pressure", "method": {"name": "r²SCAN, from cells of slightly less and more volume with the shape and atoms relaxed, at 0 K", "program": "dft", "known_error": "In our tests of r²SCAN on three strongly magnetic metals, the net moment's fall with pressure was within 12% of the measured one in two of them, but three times too small in YFe₂, and in 29 crystals whose d ln m/d ln V was 1 or more, another meta-GGA found no magnetic order in half, and typically differed by a factor of two in the rest."}, "notes": ["The values leave out spin–orbit coupling.", "The remaining notes are on the crystal's structure and ground state.", "r²SCAN puts the magnetic metals Cr, Fe and Co too low in energy beside many of their compounds, so one that has been made can seem unstable, most of all where that element is among its competing phases.", "A non-collinear magnetic order, of which none was calculated, may be lower.", "r²SCAN can give a metal moments that are too large, or that the real one lacks, and can choose the wrong order."], "structure": {"cell": {"a": 7.114, "b": 4.528, "c": 7.39}, "sites": [["Lu", "4c", 0.0216, 0.25, 0.2153], ["Co", "4c", 0.341, 0.25, 0.9352], ["Sn", "4c", 0.2137, 0.25, 0.6023]], "relaxed_in": "r²SCAN", "starting_structure": "a calculated one from the Materials Project"}, "values": {"log_moment_slope_with_log_volume": 1.63, "hydrostatic_bulk_modulus_GPa": 79.7}, "ground_state": {"method": "r²SCAN", "program": "dft", "energy_above_hull_meV_per_atom": 5, "magnetic_order": "antiferromagnetic"}, "notes_on_the_results": {"notes": ["With 2% less and more volume (steps of 0.02 in ln V), and the shape and atoms relaxed, in the same magnetic order, the pressure changes by +1.65 and −1.54 GPa, which is a bulk modulus of 79.7 GPa. Each 1% of volume changes a by 0.40%, b by 0.24% and c by 0.37%.", "The integral of the spin density's size, which is 0.62 μB per atom, changes by −3.56% when squeezed and by +2.97% when stretched, so d ln m/d ln V is 1.63."]}, "run_times": {"this_property": ["r²SCAN relaxation in a fixed cell, 8 runs (12 atoms, 400 k-points, spin-polarised): from 42 s (2 steps) to 2.0 min (4 steps) on 16 vCPUs (AMD EPYC), summing to 10 min."]}}